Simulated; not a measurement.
{"formula": "ErPO4", "space_group": "I4_1/amd", "property": "point defect", "of": {"defect": "N on O's site"}, "method": {"name": "HSE06 supercell at one k-point, with the atoms held where r²SCAN left them after a search in PBEsol, and corrected for its size", "program": "VASP 6.6.1, with our DFT code for the band gap and the permittivities, and pydefect 0.10.1 for the correction"}, "notes": ["Charges from +1 to −1 were calculated, in a supercell of 72 atoms whose images lie 9.7 Å apart. There, at one mean-value k-point, away from Γ, VASP relaxed eleven defect structures with PBEsol, and then, with r²SCAN, the best at each charge that the defect held. A relaxation stops, often at its first step in the second functional, once it is predicted to gain under 4 meV more in the first or 8 meV in the second, and that gain is counted. One that runs out of steps may have up to 50 meV left. The size correction (after Kumagai and Oba) uses a static permittivity of 8.0 to 9.2 by axis.", "Each charge's spin was chosen at a k-point that splits degenerate levels, and in PBEsol unless another came close there, so a higher one may be the true one. Only the nearest neighbours are listed, so longer bonds may be left out.", "The remaining notes are on the crystal's structure and ground state.", "Er is calculated as trivalent, with its 4f electrons held in the core, so their moment and levels are left out. Its PAW file is pslibrary's, regenerated with an added f projector that was set by agreement with VASP.", "The gap in r²SCAN is usually too narrow, but the 4f levels that are left out, above all Pr's and Tb's, can really lie inside a wide gap, and make the real one narrower still."], "caution": "Some of these results are doubtful; see the notes after them.", "values": {"host_band_gap_eV": 8.09, "stable_charges": [1, 0, -1], "transition_levels": [{"charges": "+1/0", "above_valence_band_eV": 1.36, "below_conduction_band_eV": 6.72}, {"charges": "0/-1", "above_valence_band_eV": 2.85, "below_conduction_band_eV": 5.24}]}, "structure": {"origin_choice": 2, "cell": {"a": 6.835, "c": 5.971}, "sites": [["Er", "4a", 0, 0.75, 0.125], ["P", "4b", 0, 0.25, 0.375], ["O", "16h", 0, 0.0741, 0.2138]], "relaxed_in": "r²SCAN", "starting_structure": "a measured one from the Crystallography Open Database"}, "ground_state": {"method": "r²SCAN", "program": "our DFT code", "energy_above_hull_meV_per_atom": 0, "magnetic_order_without_4f_moments": "none"}, "notes_on_the_results": {"notes": ["VASP then ran HSE06 on three of the defect's structures and on the perfect cell, with the atoms held. Those are the states that were stable in r²SCAN or might become so, and the hybrid hasn't tested any other charge. The valence-band top is the perfect cell's highest level, moved by r²SCAN's step from its k-point to the true top, and the gap of 8.1 eV is HSE06's by our DFT code. The 4f electrons of Er are held in the core, so any band edge, level or trapping that they would bring is left out.", "As the Fermi level rises through the gap, the defect's charge goes from +1 to 0, then −1. (+1/0) lies 1.36 eV above the valence-band top and 6.72 eV below the conduction-band bottom. (0/−1) lies 2.85 eV above the valence-band top and 5.24 eV below the conduction-band bottom.", "Counting from the valence-band top, the study from r²SCAN's energies, in the same gap, has (+1/0) at 1.43 eV; (0/−1) at 2.89 eV.", "At a charge of −1, it has 1 P at 1.54 Å and 2 Er at 2.17 to 2.26 Å, where O had 1 P at 1.54 Å and 2 Er at 2.28 to 2.35 Å. At a charge of 0, with one unpaired electron and 77% of the atoms' spin on one N, it has 1 P at 1.61 Å and 2 Er at 2.30 to 2.39 Å, where O had 1 P at 1.54 Å and 2 Er at 2.28 to 2.35 Å. At a charge of +1, with two unpaired electrons and 74% of the atoms' spin on one N, it has 1 P at 1.68 Å and 1 Er at 2.43 Å, where O had 1 P at 1.54 Å and 2 Er at 2.28 to 2.35 Å (of which 1 Er is now 2.64 Å away).", "At a charge of 0, HSE06 leaves a force of 0.9 eV/Å, net of any in the perfect cell, on an atom, so that state might gain up to some tenths of an eV by relaxing.", "HSE06 often makes so wide a gap too narrow, by a few tenths of an eV or, in the widest, by over 2 eV, so levels may lie further from one edge or both than is given, and one just inside the true gap may be missed.", "The remaining notes are on the crystal's structure and ground state.", "Learned potentials relaxed some other structures of this formula and put them higher, and DFT didn't calculate them, so one may still be lower."], "on_the_method": {"known_error": "Only two deep acceptors' levels were checked, which were 0.06 and 0.13 eV deeper than measured."}}, "run_times": {"this_property": ["Our DFT code, r²SCAN single point (12 atoms, 4×4×4 k-mesh): 5 s on 4 vCPUs (Intel Xeon 6975P-C).", "Our DFT code, HSE06 single point with band energies (12 atoms, 32 k-points, bands at 1 k-point): 18 s on 16 vCPUs (AMD EPYC).", "Our DFT code, r²SCAN single point with band energies (12 atoms, 5×5×5 k-mesh, bands at 4 k-points): 6 s on 4 vCPUs (AMD EPYC).", "Our DFT code, r²SCAN DFPT Γ-point phonons, permittivity and Born charges with their ground state (12 atoms, 4×4×4 k-mesh): 47 s on 16 vCPUs (AMD EPYC).", "pydefect, finite-size charge corrections, 12 runs: 2 s each on 4 vCPUs (AMD EPYC), summing to 24 s.", "Its runs, timed or not, include those on the perfect crystal, and the semilocal search for the defect's structures."]}}